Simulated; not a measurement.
{"title": "GeH₄(g) + Cl* → GeH₃* + HCl(g), at a surface Si atom on Cl-covered Si(001)-2×1", "sort": "exchange with a surface group", "process": "epitaxy on Si from the vapour, or its doping, pretreatment or contamination", "equation": "GeH₄(g) + Cl* → GeH₃* + HCl(g)", "surface": "Cl-covered Si(001)-2×1: rows of dimers, eight to a cell. Each dangling bond bears Cl. The site is a surface Si atom. In the equation, * marks a group on the surface.", "molecules": ["germane"], "series": [{"series": "exchange with a surface group, as the reaction changes (crystal: Si; face: (001)-2×1; cover of the other sites: Cl; at a surface Si atom)", "what_changes": "the reaction", "here": "GeH₄(g) + Cl* → GeH₃* + HCl(g)"}, {"series": "exchange with a surface group, as the crystal changes (reaction: GeH₄(g) + Cl* → GeH₃* + HCl(g); face: (001)-2×1; cover of the other sites: Cl)", "what_changes": "the crystal", "here": "Si, at a surface Si atom"}, {"series": "exchange with a surface group, as the face changes (reaction: GeH₄(g) + Cl* → GeH₃* + HCl(g); crystal: Si; cover of the other sites: Cl)", "what_changes": "the face", "here": "(001)-2×1, at a surface Si atom"}, {"series": "exchange with a surface group, as the site's atoms change (reaction: GeH₄(g) + Cl* → GeH₃* + HCl(g); crystal: Si; face: (001)-2×1; cover of the other sites: Cl)", "what_changes": "the site's atoms", "here": "at a surface Si atom"}], "method": {"slab": "The slab has 7 atomic layers, and was built at the bulk's r²SCAN+rVV10 lattice constants. Its lowest two layers are held, as is the underside's ending of H. The top's reconstruction and cover were chosen, and weren't tested against others. For this record DFT relaxed all but the 64 held atoms of the slab's 160 (Si₁₁₂H₃₂Cl₁₆), in a periodic cell of 15.37 by 15.37 Å at 90° (2.36 nm²) that is 27.5 Å high.", "dft": "Plane-wave PAW DFT in our DFT code, with a cutoff of 510 eV (around which the plane waves fade out), the single k-point (0.25, 0.25), Gaussian smearing of 0.02 eV and a dipole correction. Each gas is one molecule in a box, at the same cutoff. Structures were converged on r²SCAN+rVV10's own forces, to 0.03 eV/Å unless a doubt says otherwise, by our optimiser, in which a learned potential only chooses the next point. Each energy is then a single point with a search for lower electronic states, magnetic ones included. The values in HSE06-D3(BJ), rev-vdW-DF2, RPBE and ωB97M-V are such single points on r²SCAN+rVV10's structures, and not those methods' own minima or saddles. RPBE has no dispersion term, so can put a state that dispersion binds, as it does a large adsorbed molecule, far too high.", "search": "Paths were searched with the potential PET-MAD (PET-MAD-S 1.6, learned from r²SCAN without spin), with D3(BJ) added. From 1 choice of reacting atoms it relaxed 109 poses with the bonds half made, tried to climb from 15 of them to saddles, and drove the bonds from 10 other starts, and found 23 paths, repeats included. 3 of the lowest paths were then tried in DFT. The record gives one that runs downhill from the gas if there is one, and otherwise the lowest, preferring those without side reactions. Each saddle has a negative curvature in DFT, and was followed down on both sides. A lower path, or another reaction altogether, may exist. Any barrier between the gas and the path's start wasn't searched for in DFT.", "clusters": "A value “on a cluster” is the slab's in ωB97M-V, plus the named method's less ωB97M-V's on H19ClGeSi9, which is cut from each structure around the reacting atoms, with H on its 15 cut bonds. A gas is its own cluster. Those runs are our DFT code's, all-electron and scalar-relativistic, with the functionals in x2c-TZVPPall with added diffuse functions, and with no counterpoise correction. CCSD(T) is on restricted Hartree–Fock orbitals, with a frozen core and frozen natural orbitals, in x2c-TZVPPall, and MP2 adds the step to x2c-QZVPPall with diffuse functions, without extrapolating. Whatever the cluster leaves out, such as most of a molecule's binding by dispersion, stays the hybrid's. As a test of the cut, the change from r²SCAN+rVV10 to ωB97M-V in the barrier differs by 0.12 eV between cluster and slab, or 6% of that value.", "zero_point_terms": "They are harmonic, from the vibrations of 10 atoms at and around the reacting bonds, with all the others held. Each is for r²SCAN+rVV10's own states, and needn't suit a method whose value is between others.", "warnings": "The optimiser's points go through the program's interface for dynamics, which can warn of a trajectory's energy whenever the search jumps to an unrelated structure. A real change of electronic state at a given structure shows against its single point, and is then listed as a doubt."}, "known_errors": ["This sort of step hasn't been checked against measurements. Where 17 of our saddles' energies from the gas were set against experiments, mostly for small molecules on silicon and metals, r²SCAN+rVV10 was off by 0.38 eV on average (70% of their mean size), and too low in 16. On the same structures the error was 0.30 eV (55%) in rev-vdW-DF2, 0.28 eV (51%) in RPBE.", "In 94 random steps of this kind, a second search with two to four times the tries found a path more than 0.1 eV lower, or one with no barrier, in 6, where barriers averaged 1.0 eV. Six slower ones hadn't ended, and neither search can find a mechanism that wasn't among its routes.", "On our structures, mostly of non-metals, VASP's single points repeated 133 of r²SCAN+rVV10's barriers to 0.008 eV on average (1% of their mean size), and 159 reaction energies to 0.012 eV (1%). A finer k-mesh moved such values by under 0.01 eV on average (under 1%), and by 0.17 eV at most.", "Energies are electronic ones, extrapolated to no smearing, with no zero-point, thermal or entropy terms and no spin–orbit coupling. They hold for this slab and coverage, and the slab's size wasn't varied for this case."], "doubts": ["Some of these results are doubtful; see the notes after them."], "reacting_bonds": {"site_and_mechanism": "the two bonds swap partners", "bonds_to_form": ["Ge161–Si11", "H162–Cl159"], "bonds_to_break": ["Ge161–H162", "Si11–Cl159"]}, "outcome": "Two saddles were found on the path.", "values": [{"quantity": "barrier", "definition": "The energy of saddle 2 less that of the path's start. It's the path's largest rise from a minimum to a later saddle.", "eV": {"r²SCAN+rVV10": 1.84, "CCSD(T) on a cluster": 1.99, "HSE06-D3(BJ)": 1.8, "rev-vdW-DF2": 1.72, "RPBE": 2.49, "ωB97M-V": 1.94}, "agreement": "The slab's 4 methods with dispersion span 0.22 eV, or 12% of r²SCAN+rVV10's value.", "zero_point_term_to_add_eV": {"r²SCAN+rVV10": -0.06}}, {"quantity": "saddle's energy from the gas", "definition": "The energy of saddle 2 less that of the reactants apart. It's negative where the saddle lies below the gas's level.", "eV": {"r²SCAN+rVV10": 1.71, "CCSD(T) on a cluster": 1.83, "HSE06-D3(BJ)": 1.62, "rev-vdW-DF2": 1.59, "RPBE": 2.57, "ωB97M-V": 1.78}, "agreement": "The slab's 4 methods with dispersion agree on the sign, and span 0.19 eV, or 11% of r²SCAN+rVV10's value. RPBE, without dispersion, has the same sign as r²SCAN+rVV10.", "zero_point_term_to_add_eV": {"r²SCAN+rVV10": -0.03}}, {"quantity": "reverse barrier", "definition": "The energy of saddle 2 less that of the path's end. It's the largest such rise on the way back from the path's end.", "eV": {"r²SCAN+rVV10": 1.11, "CCSD(T) on a cluster": 1.33, "HSE06-D3(BJ)": 1.16, "rev-vdW-DF2": 0.99, "RPBE": 1.07, "ωB97M-V": 1.26}, "agreement": "The slab's 4 methods with dispersion span 0.27 eV, or 24% of r²SCAN+rVV10's value.", "zero_point_term_to_add_eV": {"r²SCAN+rVV10": -0.08}}, {"quantity": "largest rise", "definition": "Each method's own largest rise from one state to a later one, between the reactants and the products, among the states that it calculated. In r²SCAN+rVV10 it's from the path's start to saddle 2.", "eV": {"r²SCAN+rVV10": 1.84, "CCSD(T) on a cluster": 1.99, "HSE06-D3(BJ)": 1.8, "rev-vdW-DF2": 1.72, "RPBE": 2.57, "ωB97M-V": 1.94}, "agreement": "The slab's 4 methods with dispersion span 0.22 eV, or 12% of r²SCAN+rVV10's value.", "zero_point_term_to_add_eV": {"r²SCAN+rVV10": -0.06}}, {"quantity": "adsorption energy", "definition": "The energy of the path's start less that of the reactants apart. It's negative where the gas binds, before it reacts. Only places near the reacting sites were searched.", "eV": {"r²SCAN+rVV10": -0.13, "CCSD(T) on a cluster": -0.15, "HSE06-D3(BJ)": -0.18, "rev-vdW-DF2": -0.13, "RPBE": 0.07, "ωB97M-V": -0.16}, "agreement": "The slab's 4 methods with dispersion agree on the sign, and span 0.05 eV, or 38% of r²SCAN+rVV10's value. RPBE, without dispersion, has the opposite sign to r²SCAN+rVV10.", "zero_point_term_to_add_eV": {"r²SCAN+rVV10": 0.03}}, {"quantity": "reaction energy", "definition": "The energy of the products apart less that of the reactants apart. It's negative where the step releases energy. The surface after was relaxed from this path's end, and may not be in its lowest form.", "eV": {"r²SCAN+rVV10": 0.47, "CCSD(T) on a cluster": 0.37, "HSE06-D3(BJ)": 0.33, "rev-vdW-DF2": 0.43, "RPBE": 0.57, "ωB97M-V": 0.44}, "agreement": "The slab's 4 methods with dispersion agree on the sign, and span 0.14 eV, or 30% of r²SCAN+rVV10's value. RPBE, without dispersion, has the same sign as r²SCAN+rVV10.", "zero_point_term_to_add_eV": {"r²SCAN+rVV10": -0.02}}, {"quantity": "reaction energy before anything leaves", "definition": "The energy of the path's end less that of the reactants apart.", "eV": {"r²SCAN+rVV10": 0.6, "CCSD(T) on a cluster": 0.5, "HSE06-D3(BJ)": 0.46, "rev-vdW-DF2": 0.6, "RPBE": 1.5, "ωB97M-V": 0.52}, "agreement": "The slab's 4 methods with dispersion agree on the sign, and span 0.14 eV, or 23% of r²SCAN+rVV10's value. RPBE, without dispersion, has the same sign as r²SCAN+rVV10.", "zero_point_term_to_add_eV": {"r²SCAN+rVV10": 0.05}}, {"quantity": "desorption energy of what leaves", "definition": "The energy of the products apart less that of the path's end. It includes the surface's relaxation afterwards, and no barrier to it was searched for.", "eV": {"r²SCAN+rVV10": -0.12, "CCSD(T) on a cluster": -0.13, "HSE06-D3(BJ)": -0.13, "rev-vdW-DF2": -0.17, "RPBE": -0.93, "ωB97M-V": -0.08}, "agreement": "The slab's 4 methods with dispersion agree on the sign, and span 0.09 eV, or 75% of r²SCAN+rVV10's value. RPBE, without dispersion, has the same sign as r²SCAN+rVV10.", "zero_point_term_to_add_eV": {"r²SCAN+rVV10": -0.06}}], "rate_constants": {"about": "log₁₀ of rates in s⁻¹ over one saddle at one site, by harmonic transition-state theory. Each takes its method's energies, and r²SCAN+rVV10's quantum vibrations of the atoms that the zero-point terms cover, with those under 50 cm⁻¹ raised to that. The spread is that of the methods with dispersion. It isn't the whole error, since tunnelling, other paths, anharmonic motion and the other atoms' entropy are left out. None is given where a barrier is too low for the theory, or from a molecule that the method binds by under 3kT. They haven't been checked against measurements, and aren't rates of growth or etching.", "tables": [{"of": "From the gas over saddle 2. It's for a free site and an ideal gas at 1 Torr, and holds while adsorbed molecules mostly desorb again. None is given where they would mostly fill the site.", "rates": [{"celsius": 400, "log10_per_second": {"r²SCAN+rVV10": -10.0, "CCSD(T) on a cluster": -11.0, "HSE06-D3(BJ)": -9.4, "rev-vdW-DF2": -9.2, "RPBE": -16.5, "ωB97M-V": -10.6}, "spread_in_decades": 1.8}, {"celsius": 600, "log10_per_second": {"r²SCAN+rVV10": -7.0, "CCSD(T) on a cluster": -7.7, "HSE06-D3(BJ)": -6.4, "rev-vdW-DF2": -6.3, "RPBE": -11.9, "ωB97M-V": -7.4}, "spread_in_decades": 1.4}, {"celsius": 800, "log10_per_second": {"r²SCAN+rVV10": -5.0, "CCSD(T) on a cluster": -5.6, "HSE06-D3(BJ)": -4.6, "rev-vdW-DF2": -4.4, "RPBE": -9.0, "ωB97M-V": -5.4}, "spread_in_decades": 1.2}, {"celsius": 1000, "log10_per_second": {"r²SCAN+rVV10": -3.6, "CCSD(T) on a cluster": -4.1, "HSE06-D3(BJ)": -3.3, "rev-vdW-DF2": -3.2, "RPBE": -7.0, "ωB97M-V": -3.9}, "spread_in_decades": 0.9}]}]}, "states": {"about": "All of these are r²SCAN+rVV10's, unless a key names another method. An atom's number is its place in the cell, and a bonded neighbour is any atom within about 1.3 times the sum of the covalent radii, which at a saddle can be a mere contact. Energies count from the surface before the step, with any arriving gas far away. An imaginary wavenumber is from DFT's curvature along a direction that the optimiser's model gave, so its size is a lower limit. Stiff vibrations are the harmonic ones above 1300 cm⁻¹, of the atoms around the reacting bonds alone. Bader's charges are left out where their basins were doubtful, and on a slab with covalent bonds between like atoms, where their signs can mislead. Löwdin's are on another scale, and are too positive by the electrons that their orbitals miss, as their mean shows. A slab's gap and edges are those of the whole thin slab at its k-points, surface states and underside included, so they aren't the material's own. Those points omit Γ, so they can overstate even the slab's gap, and serve only to compare states. Where a molecule has no bound empty level, its LUMO is a state of its box. The dipole is the whole cell's, and is positive where its positive end is on top.", "in_order": [{"state": "the surface before the step", "is": "a minimum", "lengths_Å": {"Si11–Cl159": 2.06}, "bonded_neighbours_Å": {"Si11": "Cl159 2.06, Si23 2.36, Si27 2.36, Si12 2.42", "Cl159": "Si11 2.06"}, "loewdin_charges_e": {"Si11": 0.37, "Cl159": -0.2, "mean of all atoms": 0.04}, "gap_eV": {"r²SCAN+rVV10": 1.84, "HSE06-D3(BJ)": 2.3}, "band_edges_from_the_vacuum_eV": {"r²SCAN+rVV10": {"highest_filled": -6.37, "lowest_empty": -4.54}, "HSE06-D3(BJ)": {"highest_filled": -6.71, "lowest_empty": -4.41}}, "dipole_e_Å": -1.19}, {"state": "the arriving gas", "is": "a molecule of GeH₄", "lengths_Å": {"Ge161–H162": 1.52}, "stiff_vibrations_per_cm": [2165, 2175, 2176, 2176], "bonded_neighbours_Å": {"Ge161": "H162 1.52, H165 1.52, H164 1.52, H163 1.52", "H162": "Ge161 1.52"}, "loewdin_charges_e": {"Ge161": 0.39, "H162": -0.04, "mean of all atoms": 0.04}, "homo_lumo_gap_eV": {"r²SCAN+rVV10": 8.5, "HSE06-D3(BJ)": 8.66}}, {"state": "the path's start", "is": "a minimum", "energy_eV": -0.13, "lengths_Å": {"Ge161–Si11": 5.32, "H162–Cl159": 3.69, "Ge161–H162": 1.52, "Si11–Cl159": 2.06}, "stiff_vibrations_per_cm": [2155, 2165, 2166, 2173], "bonded_neighbours_Å": {"Si11": "Cl159 2.06, Si23 2.35, Si27 2.35, Si12 2.42", "Cl159": "Si11 2.06", "Ge161": "H162 1.52, H164 1.52, H163 1.52, H165 1.52", "H162": "Ge161 1.52"}, "loewdin_charges_e": {"Si11": 0.37, "Cl159": -0.19, "Ge161": 0.37, "H162": -0.05, "mean of all atoms": 0.04}, "gap_eV": {"r²SCAN+rVV10": 1.84, "HSE06-D3(BJ)": 2.3}, "dipole_e_Å": -1.21}, {"state": "saddle 1", "is": "a saddle", "energy_eV": 1.43, "lengths_Å": {"Ge161–Si11": 3.27, "H162–Cl159": 2.9, "Ge161–H162": 1.63, "Si11–Cl159": 2.88}, "angles_deg": {"H162–Ge161–Si11": 11, "Cl159–Si11–Ge161": 64, "Ge161–H162–Cl159": 88, "Si11–Cl159–H162": 34}, "imaginary_wavenumber_per_cm": 104, "stiff_vibrations_per_cm": [1835, 2173, 2218, 2238], "bonded_neighbours_Å": {"Si11": "H162 1.69, Si23 2.31, Si27 2.33, Si12 2.40", "Cl159": "Si23 2.60", "Ge161": "H165 1.51, H163 1.51, H164 1.52, H162 1.63", "H162": "Ge161 1.63, Si11 1.69"}, "loewdin_charges_e": {"Si11": 0.31, "Cl159": -0.46, "Ge161": 0.58, "H162": -0.1, "mean of all atoms": 0.04}, "gap_eV": {"r²SCAN+rVV10": 1.46, "HSE06-D3(BJ)": 1.95}, "dipole_e_Å": -0.71, "other_bonds_since_the_reactants": "Si23–Cl159 formed"}, {"state": "intermediate 1", "is": "a minimum", "energy_eV": 1.35, "lengths_Å": {"Ge161–Si11": 3.28, "H162–Cl159": 3.12, "Ge161–H162": 1.63, "Si11–Cl159": 3.3}, "other_bonds_since_the_reactants": "Si11–H162 and Si23–Cl159 formed"}, {"state": "saddle 2", "is": "a saddle", "energy_eV": 1.71, "lengths_Å": {"Ge161–Si11": 2.71, "H162–Cl159": 1.93, "Ge161–H162": 1.75, "Si11–Cl159": 3.26}, "angles_deg": {"H162–Ge161–Si11": 38, "Cl159–Si11–Ge161": 67, "Ge161–H162–Cl159": 130, "Si11–Cl159–H162": 25}, "imaginary_wavenumber_per_cm": 433, "stiff_vibrations_per_cm": [1415, 2167, 2200, 2216], "bonded_neighbours_Å": {"Si11": "H162 1.71, Si23 2.34, Si27 2.35, Si12 2.41, Ge161 2.71", "Cl159": "none", "Ge161": "H165 1.51, H163 1.51, H164 1.52, H162 1.75, Si11 2.71", "H162": "Si11 1.71, Ge161 1.75"}, "loewdin_charges_e": {"Si11": 0.17, "Cl159": -0.46, "Ge161": 0.49, "H162": 0.07, "mean of all atoms": 0.04}, "gap_eV": {"r²SCAN+rVV10": 1.79, "HSE06-D3(BJ)": 2.26}, "dipole_e_Å": -0.82}, {"state": "the path's end", "is": "a minimum", "energy_eV": 0.6, "lengths_Å": {"Ge161–Si11": 2.39, "H162–Cl159": 1.31, "Ge161–H162": 3.55, "Si11–Cl159": 3.65}, "stiff_vibrations_per_cm": [2139, 2156, 2167, 2548], "bonded_neighbours_Å": {"Si11": "Si27 2.37, Si23 2.37, Si12 2.41, Ge161 2.39", "Cl159": "H162 1.31", "Ge161": "H163 1.52, H165 1.52, H164 1.52, Si11 2.39", "H162": "Cl159 1.31"}, "loewdin_charges_e": {"Si11": 0.03, "Cl159": -0.18, "Ge161": 0.28, "H162": 0.22, "mean of all atoms": 0.04}, "gap_eV": {"r²SCAN+rVV10": 1.84, "HSE06-D3(BJ)": 2.31}, "dipole_e_Å": -1.02}, {"state": "the surface after the step", "is": "a minimum", "lengths_Å": {"Ge161–Si11": 2.39}, "stiff_vibrations_per_cm": [2152, 2170, 2181], "bonded_neighbours_Å": {"Si11": "Si27 2.37, Si23 2.37, Si12 2.41, Ge161 2.39", "Ge161": "H165 1.52, H163 1.52, H164 1.52, Si11 2.39"}, "loewdin_charges_e": {"Si11": 0.02, "Ge161": 0.28, "mean of all atoms": 0.04}, "gap_eV": {"r²SCAN+rVV10": 1.84, "HSE06-D3(BJ)": 2.31}, "band_edges_from_the_vacuum_eV": {"r²SCAN+rVV10": {"highest_filled": -6.27, "lowest_empty": -4.43}, "HSE06-D3(BJ)": {"highest_filled": -6.6, "lowest_empty": -4.29}}, "dipole_e_Å": -1.05}, {"state": "the leaving gas", "is": "a molecule of HCl", "lengths_Å": {"H162–Cl159": 1.28}, "stiff_vibrations_per_cm": [2974], "bonded_neighbours_Å": {"Cl159": "H162 1.28", "H162": "Cl159 1.28"}, "loewdin_charges_e": {"Cl159": -0.19, "H162": 0.28, "mean of all atoms": 0.05}, "homo_lumo_gap_eV": {"r²SCAN+rVV10": 7.77, "HSE06-D3(BJ)": 8.29}}]}, "structures": {"about": "Positions in Å of the reacting groups and the atoms that hold them, with the vacuum along +z. The slab is periodic in its plane, so two bonded atoms may be printed a cell apart. The minima and saddles are r²SCAN+rVV10's.", "the path's start": "Si11 8.40 7.69 14.97; Si12 10.82 7.69 14.98; Si23 7.78 5.76 13.76; Si27 7.78 9.61 13.76; Cl159 7.68 7.68 16.90; Ge161 9.09 9.00 20.08; H162 9.83 9.81 19.03; H163 9.36 7.52 19.88; H164 9.57 9.41 21.47; H165 7.60 9.27 19.98", "saddle 1": "Si11 8.49 7.72 14.84; Si12 10.89 7.70 14.94; Si23 7.69 5.77 13.90; Si27 7.77 9.65 13.74; Cl159 6.08 6.49 15.81; Ge161 7.96 7.98 18.05; H162 8.38 8.13 16.48; H163 8.16 6.51 18.32; H164 8.98 8.89 18.71; H165 6.54 8.48 18.06", "saddle 2": "Si11 8.49 7.70 14.88; Si12 10.91 7.68 14.95; Si23 7.75 5.74 13.83; Si27 7.77 9.63 13.76; Cl159 5.86 6.11 15.95; Ge161 8.12 7.99 17.54; H162 7.41 7.26 16.12; H163 8.58 6.71 18.19; H164 9.18 9.07 17.48; H165 6.76 8.50 17.97", "the path's end": "Si11 8.46 7.72 15.09; Si12 10.86 7.69 14.94; Si23 7.81 5.79 13.89; Si27 7.81 9.59 13.79; Cl159 5.87 5.71 16.67; Ge161 8.13 8.02 17.44; H162 4.93 6.59 16.90; H163 8.47 6.72 18.15; H164 9.12 9.11 17.85; H165 6.71 8.47 17.75"}, "notes_on_the_results": {"doubts": ["The products apart lie below the path's end, so the surface or the molecule has rearranged, and the desorption energy is no plain binding energy."]}, "run_times": ["relaxations with the learned potential PET-MAD and D3(BJ) (160 atoms): 26 s on 8 vCPUs (AMD EPYC).", "search for the step's paths with the learned potential PET-MAD and D3(BJ) (165 atoms): 4,906 s on 16 vCPUs (AMD EPYC).", "r²SCAN+rVV10 relaxation in our DFT code, with the learned potential PET-MAD choosing the steps, 3 runs (160 to 165 atoms): 49 to 95 s each on 16 vCPUs (AMD EPYC).", "r²SCAN+rVV10 single point in our DFT code, with a search for lower electronic states, 8 runs (160 to 165 atoms): 121 to 221 s each on 16 vCPUs (AMD EPYC, Intel Xeon).", "r²SCAN+rVV10 relaxation of a molecule in our DFT code, with the learned potential PET-MAD choosing the steps, 2 runs (2 to 5 atoms): 18 to 25 s each on 8 vCPUs (AMD EPYC, Intel Xeon).", "r²SCAN+rVV10 single point of a molecule in our DFT code, with a search for lower electronic states, 2 runs (2 to 5 atoms): 19 to 35 s each on 8 vCPUs (AMD EPYC, Intel Xeon).", "r²SCAN+rVV10 search for saddles and their ends in our DFT code, with the learned potential PET-MAD choosing the steps (165 atoms): 3,070 s on 16 vCPUs (Intel Xeon).", "rev-vdW-DF2 single point of a molecule in our DFT code, with a search for lower electronic states, 2 runs (2 to 5 atoms): 11 to 18 s each on 8 vCPUs (AMD EPYC, Intel Xeon).", "RPBE single point of a molecule in our DFT code, with a search for lower electronic states, 2 runs (2 to 5 atoms): 6 to 10 s each on 8 vCPUs (AMD EPYC, Intel Xeon).", "HSE06-D3(BJ) single point of a molecule in our DFT code, with a search for lower electronic states, 2 runs (2 to 5 atoms): 16 to 26 s each on 8 vCPUs (AMD EPYC, Intel Xeon).", "ωB97M-V single point of a molecule in our DFT code, with a search for lower electronic states, 2 runs (2 to 5 atoms): 36 to 70 s each on 8 vCPUs (AMD EPYC, Intel Xeon).", "rev-vdW-DF2 single point in our DFT code, with a search for lower electronic states (160 atoms): 108 s on 16 vCPUs (AMD EPYC).", "RPBE single point in our DFT code, with a search for lower electronic states (160 atoms): 100 s on 16 vCPUs (AMD EPYC).", "HSE06-D3(BJ) single point in our DFT code, with a search for lower electronic states (160 atoms): 22 s on one H200.", "ωB97M-V single point in our DFT code, with a search for lower electronic states (160 atoms): 75 s on one H200.", "rev-vdW-DF2 single points on 5 structures in our DFT code, with a search for lower electronic states (165 atoms): 634 s on 16 vCPUs (Intel Xeon).", "RPBE single points on 5 structures in our DFT code, with a search for lower electronic states (165 atoms): 431 s on 16 vCPUs (AMD EPYC).", "HSE06-D3(BJ) single points on 5 structures in our DFT code, with a search for lower electronic states (165 atoms): 103 s on one H200.", "ωB97M-V single points on 5 structures in our DFT code, with a search for lower electronic states (165 atoms): 356 s on one H200.", "r²SCAN+rVV10 force constants by finite differences in our DFT code, 6 runs (160 to 165 atoms): 530 to 1,410 s each on 16 vCPUs (AMD EPYC).", "r²SCAN+rVV10 force constants by finite differences in our DFT code, 2 runs (2 to 5 atoms): 53 to 57 s each on 8 vCPUs (AMD EPYC, Intel Xeon).", "single points of a molecule or a capped cluster in HSE06-D3(BJ), ωB97M-V, r²SCAN+rVV10, in a triple-zeta basis, in our DFT code, 8 runs (2 to 30 atoms): 3 to 40 s each on 8 vCPUs (AMD EPYC).", "CCSD(T) of a molecule or a capped cluster in a triple-zeta basis, with MP2 in a quadruple-zeta one, in our DFT code, 6 runs (25 to 30 atoms): 152 to 448 s each on 32 vCPUs (AMD EPYC, Intel Xeon).", "CCSD(T) of a molecule or a capped cluster in a triple-zeta basis, with MP2 in a quadruple-zeta one, in our DFT code, 2 runs (2 to 5 atoms): 3 to 5 s each on 8 vCPUs (AMD EPYC)."]}